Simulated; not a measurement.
{"formula": "KTl2In3Cl6", "space_group": "C2/m", "property": "refractive index and optical absorption", "method": {"name": "r²SCAN+rVV10 by independent particles, moved to HSE06's gap, without excitons, local fields, phonons or spin–orbit coupling", "program": "dft", "known_error": "In our tests on 54 crystals with direct gaps over 1.2 eV, it missed the refractive index measured below the gap by 3% on average, while Abbe numbers were about a quarter too high, and absorption near the edge was often only half the measured."}, "notes": ["If p, d or f levels of Tl form a band edge, spin–orbit coupling mixes them, which can shrink the spread between polarisations.", "The onsets share the error of HSE06's gap. In our tests on 150 semiconductors to which it gave 1 to 4 eV, HSE06 missed the measured gap by 0.3 eV on average, and was up to about 1 eV too narrow in ionic ones.", "In our tests on five halides of Tl or Pb, HSE06's gap with the coupling was 0.4 to 1.0 eV narrower than the measured one.", "Coordinates of k are in the reciprocal axes of the conventional cell.", "The remaining notes are on the crystal's structure and ground state.", "Without spin–orbit coupling, the gap in r²SCAN+rVV10 of a halide of Tl or Pb is typically about 10% too narrow.", "With spin–orbit coupling a gap in r²SCAN+rVV10 is usually too narrow, so it needn't be nearer the real one than the gap without."], "caution": "Some of these results are doubtful; see the notes after them.", "structure": {"cell": {"a": 7.784, "b": 13.283, "c": 7.741, "beta": 108.87}, "sites": [["K", "2a", 0, 0, 0], ["Tl", "4g", 0, 0.3348, 0], ["In", "2d", 0, 0.5, 0.5], ["In", "4h", 0, 0.1687, 0.5], ["Cl", "4i", 0.2326, 0, 0.7386], ["Cl", "8j", 0.2399, 0.1617, 0.2409]], "relaxed_in": "r²SCAN+rVV10", "starting_structure": "a calculated one from the Alexandria database"}, "values": {"refractive_index_at_long_wavelengths": 2.1, "electronic_permittivity": 4.4, "refractive_index_at_589_nm": 2.23, "refractive_index_at_589_nm_by_polarisation": {"at 44° from c": 2.22, "along b": 2.23, "at 25° from a": 2.23}, "birefringence_at_long_wavelengths": 0.008, "birefringence_at_589_nm": 0.014, "abbe_number": 9.7, "onset_of_direct_absorption_at_1_per_μm_eV": 2.86, "onset_above_band_gap_eV": 0.03, "onset_of_direct_absorption_at_10_per_μm_eV": 3.48, "direct_absorption_at_589_nm_per_μm": 0, "efficiency_of_an_ideal_solar_cell_0.5_μm_thick_by_direct_absorption_percent": 6.1}, "ground_state": {"method": "r²SCAN+rVV10", "program": "dft", "energy_above_hull_meV_per_atom": 85, "magnetic_order": "none"}, "notes_on_the_results": {"notes": ["Every transition is moved up by 0.51 eV, which makes the least direct gap 2.83 eV, as in HSE06. That is also its band gap.", "The transition across r²SCAN+rVV10's least direct gap, at the zone-boundary point k = (0.5, 0.5, −0.5), is allowed: its Kane energy 2|p|²/m is 1.57 eV, as a mean over polarisations.", "Some polarisation reaches 1 per μm at 2.84 eV, and at 2.96 eV all of them do, a spread of 0.12 eV. The first polarisation lies along b and the last at 46° from c, 90° apart.", "Up to 10 eV, the mean ε₂, smoothed by 0.1 eV, has peaks of 3.7 at 4.3 eV, 8.7 at 6.0 eV and 4.2 at 7.9 eV.", "Sunlight (AM1.5G) offers 2.9 mA/cm² above the band gap of 2.83 eV, of which a film 500 nm thick on a mirror, with no reflection at its front, absorbs 2.6. With only the radiative loss of a perfect absorber with that gap, a film's efficiency would be 6.1%.", "Spin–orbit coupling, which is left out, narrows the least direct gap by 0.11 eV, and may move the onsets by as much. The Abbe number would be lower, with the edge so near to blue light."]}, "run_times": {"this_property": ["HSE06 single point with band energies (12 atoms, 3×3×3 k-mesh, bands at 5 k-points): 29 s on 16 vCPUs (Intel Xeon).", "r²SCAN+rVV10 single point with independent-particle optics (12 atoms, 45 k-points, 124 bands, k·p interpolation between the k-points): 87 s on 4 vCPUs (Intel Xeon).", "r²SCAN+rVV10 single point with independent-particle optics (12 atoms, 45 k-points, 1 k-point for the optics, 24 empty bands): 43 s on 4 vCPUs (Intel Xeon).", "Together these used 16 vCPU-minutes."]}}